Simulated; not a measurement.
{"formula": "SrLaY2Co", "space_group": "P4/mmm", "property": "plasma frequency and Fermi velocity", "method": {"name": "r²SCAN", "program": "The DFT code and BoltzTraP2 26.3.1", "known_error": "In our tests on 28 metals, its plasma frequencies missed the measured ones by 13% in the median and were mostly too high, most of all in the magnets Fe and FeSn, at 1.7 and 2.6 times the measured."}, "notes": ["BoltzTraP2 interpolated the bands from 1014 irreducible k-points. The sums over the Fermi surface are at 300 K, without spin–orbit coupling. The plasma frequency is Drude's, unscreened. All electrons are taken to have one mean free path λ, which isn't calculated. Correlations that make electrons heavier are left out.", "These are the figures of the magnetic order that is given, and can change much with that order.", "The remaining notes are on the crystal's structure and ground state.", "r²SCAN puts the magnetic metals Cr, Fe and Co too low in energy beside many of their compounds, so one that has been made can seem unstable, most of all where that element is among its competing phases."], "caution": "The crystal's structure or ground state is in some doubt; see the notes after the results.", "structure": {"cell": {"a": 5.56, "c": 5.403}, "sites": [["Sr", "1a", 0, 0, 0], ["La", "1c", 0.5, 0.5, 0], ["Y", "2e", 0, 0.5, 0.5], ["Co", "1d", 0.5, 0.5, 0.5]], "relaxed_in": "r²SCAN", "starting_structure": "a calculated one from the Alexandria database"}, "values": {"plasma_frequency_eV": 1.99, "rms_fermi_velocity_1e5_m_per_s": 2.56, "resistivity_times_mean_free_path_1e-16_ohm_m2": 35.0, "lowest_plasma_frequency_eV": 1.87, "highest_plasma_frequency_eV": 2.05, "resistivity_times_mean_free_path_along_best_axis_1e-16_ohm_m2": 33.8, "resistivity_times_mean_free_path_along_worst_axis_1e-16_ohm_m2": 37.7}, "ground_state": {"method": "r²SCAN", "program": "dft", "energy_above_hull_meV_per_atom": 91, "magnetic_order": "antiferromagnetic"}, "notes_on_the_results": {"notes": ["The plasma frequency is 2.05 eV in the ab plane and 1.87 along c, with a root mean square of 1.99. On their own k-mesh, these sums have 0.77 states per eV and atom at the Fermi level.", "The resistivity times λ is 33.8 × 10⁻¹⁶ Ω m² in the ab plane and 37.7 along c, with a harmonic mean of 35.0.", "The remaining notes are on the crystal's structure and ground state.", "Only some starts reach its moments, and DFT often gives such a metal moments that the real one lacks, so this one's may not be real."]}, "run_times": {"this_property": ["r²SCAN single point with band energies, 10 runs (10 atoms, 294 k-points, spin-polarised): from 19 s (bands at 32 k-points) to 67 s (bands at 507 k-points) on 16 vCPUs, summing to 6.7 min.", "BoltzTraP2, band interpolation and Boltzmann transport, 5 runs (10 atoms, 16 bands): from 5 s (32 irreducible k-points) to 17 s (1,014 irreducible k-points) on 4 vCPUs (AMD EPYC), summing to 39 s.", "Together these used 1.8 vCPU-hours."]}}